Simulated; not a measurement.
{"formula": "SrMnN3", "space_group": "Cmcm", "property": "lattice thermal conductivity", "of": {"temperature_K": 300}, "method": {"name": "harmonic phonons by finite displacements in r²SCAN", "program": "Our DFT code for the forces and phonopy 4.13 for the interpolation, with our own scripts for the force constants and sums", "known_error": "In our tests of r²SCAN, 11 of 136 crystals with a measured structure had an imaginary mode, and in 7 crystals whose lowest mode was at 20i to 73i cm⁻¹, VASP's lay within 9 cm⁻¹ of it."}, "notes": ["The electrons are smeared by 0.15 eV, which weakens any anomaly that comes from the Fermi surface.", "The k-points can move a metal's low modes far: in our tests a denser mesh raised one by half in one metal, and made a large imaginary one real in another.", "Wavevectors q are in the reciprocal axes of the conventional cell. After ≡ comes the shortest equivalent one.", "The remaining notes are on the crystal's structure and ground state.", "r²SCAN can give a metal moments that are too large, or that the real one lacks, and can choose the wrong order."], "caution": "Some of these results are doubtful; see the notes after them.", "values": {"conductivity_W_per_m_K": null}, "structure": {"cell": {"a": 4.094, "b": 11.976, "c": 5.558}, "sites": [["Sr", "4c", 0, 0.3741, 0.25], ["Mn", "4c", 0, 0.0901, 0.25], ["N", "4a", 0, 0, 0], ["N", "8g", 0.1536, 0.6857, 0.25]], "relaxed_in": "r²SCAN", "starting_structure": "a calculated one from the Alexandria database"}, "ground_state": {"method": "r²SCAN", "program": "our DFT code", "energy_above_hull_meV_per_atom": 65, "magnetic_order": "antiferromagnetic"}, "notes_on_the_results": {"notes": ["No conductivity was calculated, since the Boltzmann equation needs every phonon to be real.", "The imaginary modes weren't calculated again with more k-points, although too few can make one where the bands are steep.", "There are imaginary modes at 4 of the 6 wavevectors that were calculated. The lowest calculated mode is 134i cm⁻¹ at the zone-boundary point q = (1, 0, 0) ≡ (0, 1, 0). It has 96% of its kinetic energy on N. N moves furthest. So in r²SCAN the crystal would distort at 0 K, but that functional can invent such a mode in a magnetic metal. In our test it gave a stable ferromagnet (hcp Co) a mode of about 250i cm⁻¹ in two codes, where PBEsol has a real one at 266 cm⁻¹.", "The remaining notes are on the crystal's structure and ground state.", "Without a U, r²SCAN may turn an insulating nitride with moments into a metal: in our tests HSE06 opened a gap of over 0.3 eV in 12 of 40 such metals."]}, "run_times": {"this_property": ["Our DFT code, r²SCAN single point, 48 runs (spin-polarised): from 30 s (10 atoms, 512 k-points) to 94 s (20 atoms, 256 k-points) on 16 vCPUs (AMD EPYC), summing to 47 min.", "phonopy, phonon spectrum and thermal properties from given force constants (10 atoms): 2 s on 4 vCPUs (AMD EPYC).", "phonopy, phonon density of states from given force constants (10 atoms): 2 s on 4 vCPUs (AMD EPYC).", "Together these used 12 vCPU-hours."]}}